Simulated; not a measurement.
{"formula": "Mn2CoIn", "space_group": "Imm2", "property": "magnetic moments under pressure", "method": {"name": "r²SCAN, from cells of slightly less and more volume with the shape and atoms relaxed, at 0 K", "program": "dft", "known_error": "In our tests of r²SCAN on three strongly magnetic metals, the net moment's fall with pressure was within 12% of the measured one in two of them, but three times too small in YFe₂, and in 29 crystals whose d ln m/d ln V was 1 or more, another meta-GGA found no magnetic order in half, and typically differed by a factor of two in the rest."}, "notes": ["r²SCAN can give V, Cr or Mn moments that are too large, or that the real metal lacks, and may then make it far too soft. In one test, on ten metals in which a third or more of the atoms were of those elements and had at least 1 μB, three bulk moduli were 24 to 43% below the measured ones, and the rest within 18%.", "The remaining notes are on the crystal's structure and ground state.", "r²SCAN puts the magnetic metals Cr, Fe and Co too low in energy beside many of their compounds, so one that has been made can seem unstable, most of all where that element is among its competing phases.", "r²SCAN can give a metal moments that are too large, or that the real one lacks, and can choose the wrong order.", "r²SCAN's large moments on Mn made several metals' volumes over 5% too large in our tests."], "caution": "The crystal's structure or ground state is in some doubt; see the notes after the results.", "values": {"log_moment_slope_with_log_volume": 0.54, "hydrostatic_bulk_modulus_GPa": 98.9}, "structure": {"cell": {"a": 3.29, "b": 4.349, "c": 8.462}, "sites": [["Mn", "2a", 0, 0, 0], ["Mn", "2b", 0, 0.5, 0.2471], ["Co", "2a", 0, 0, 0.5163], ["In", "2b", 0, 0.5, 0.7646]], "relaxed_in": "r²SCAN", "starting_structure": "a calculated one from the Materials Project"}, "ground_state": {"method": "r²SCAN", "program": "dft", "energy_above_hull_meV_per_atom": 124, "magnetic_order": "antiferromagnetic", "kind_of_order_is_decided_in_this_method": false}, "notes_on_the_results": {"notes": ["With 2% less and more volume (steps of 0.02 in ln V), and the shape and atoms relaxed, in the same magnetic order, the pressure changes by +2.07 and −1.89 GPa, which is a bulk modulus of 98.9 GPa. Each 1% of volume changes a by 0.29%, b by 0.34% and c by 0.38%.", "The integral of the spin density's size, which is 2.47 μB per atom, changes by −1.09% when squeezed and by +1.06% when stretched, so d ln m/d ln V is 0.54.", "The remaining notes are on the crystal's structure and ground state.", "The crystal's relaxation began in space group F-43m with 4 atoms in the primitive cell, and didn't keep that symmetry.", "The magnetic order is undecided, since the order that was lowest in rougher runs has no final run on this structure.", "The pattern of the opposed spins is in doubt, since the order that was lowest in rougher runs seems to lack a change of structure by which the ground state gained.", "Against the structure on which the magnetic orders were first compared, the lowest one's relaxation strains the crystal by up to 35.1% and shifts atoms by up to 0.07 Å."]}, "run_times": {"this_property": ["r²SCAN relaxation in a fixed cell, 8 runs (8 atoms, 704 k-points, spin-polarised): from 16 s (1 step) to 36 s (4 steps) on 16 vCPUs (AMD EPYC), summing to 3.2 min."]}}